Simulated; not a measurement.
{"formula": "CdBr2", "space_group": "P6_3mc", "property": "one free layer's structure and bands, and the energy to peel it off the crystal", "method": {"name": "r²SCAN+rVV10, with HSE06 for the gap that is marked so", "program": "dft", "known_error": "In our tests its exfoliation energies lay within the wide scatter of measurements for three crystals and 35% under the one measurement for a fourth, the gaps of 11 monolayers were on average a fifth narrower than tunnelling spectra give on a substrate (which itself narrows them), and the ionisation energies of three dichalcogenides were within 0.15 eV of the usual values on a substrate, so that with the narrow gaps their affinities came out 0.4 to 0.6 eV too large, while wide-gap BN's ionisation energy was 1.5 eV too small. Those tests were all without HSE06."}, "notes": ["The layer's values leave out spin–orbit coupling.", "The shortest contact between the crystal's layers is Br–Br.", "The layer was relaxed with about 14 Å of vacuum between its images, keeping its symmetry, and wasn't tested for distortions or unstable vibrations. Its cell is converged to about 0.3% by its stress, with any steps made between relaxations in fixed cells.", "The space group and the ground state are the bulk crystal's, as are the sizes of the errors in the later notes, though their warnings about the method hold for the layer too.", "The remaining notes are on the crystal's structure and ground state.", "The gap of a halide in r²SCAN+rVV10 is typically 25 to 35% too narrow, by our tests."], "caution": "Some of these results are doubtful; see the notes after them.", "values": {"exfoliation_energy_meV_per_Å2": 12.4, "exfoliation_energy_meV_per_atom": 57, "layer_band_gap_eV": 3.98, "layer_gap_is_direct": true, "layer_valence_top_at": "Γ", "layer_conduction_bottom_at": "Γ", "layer_band_gap_hse06_eV": 4.57, "layer_ionisation_energy_eV": 7.59, "layer_electron_affinity_eV": 3.61, "layer_magnetic_order": "none", "layer_thickness_between_outermost_nuclei_Å": 3.14, "layer_strain_when_freed_percent": 0.0, "layer_spacing_in_the_crystal_Å": 6.28, "shortest_contact_between_layers_Å": 3.9}, "structure": {"free_layer": {"layer_group_in_its_standard_setting": "p-3m1", "cell": {"a": 3.98, "b": 3.98, "gamma": 120.0}, "columns": ["element", "x", "y", "height_Å"], "atoms": [["Cd", 0.0, 0.0, 0.0], ["Br", 0.6667, 0.3333, -1.57], ["Br", 0.3333, 0.6667, 1.57]], "relaxed_in": "r²SCAN+rVV10"}, "bulk_crystal": {"cell": {"a": 3.98, "c": 12.567}, "sites": [["Cd", "2b", "1/3", "2/3", 0], ["Br", "2a", 0, 0, 0.1246], ["Br", "2b", "1/3", "2/3", 0.3753]], "relaxed_in": "r²SCAN+rVV10", "starting_structure": "a calculated one from the Materials Project"}}, "ground_state": {"method": "r²SCAN+rVV10", "program": "dft", "energy_above_hull_meV_per_atom": 0, "magnetic_order": "none"}, "notes_on_the_results": {"notes": ["Where the edges lie is less sure than the gap, since other valleys may come close.", "In HSE06, by the DFT code, at the same positions and without spin–orbit coupling, the layer's gap is 4.57 eV, direct or nearly so. The crystal's gap in HSE06 is 4.06 eV."]}, "run_times": {"this_property": ["r²SCAN+rVV10 single point, 4 runs: from 6 s to 13 s (both of those: 6 atoms, 108 k-points) on 4 vCPUs (AMD EPYC), summing to 34 s.", "r²SCAN+rVV10 relaxation in a fixed cell, 2 runs (3 atoms, 36 k-points, cell with vacuum, 3 steps): 7 to 9 s each on 4 vCPUs (AMD EPYC).", "r²SCAN+rVV10 single point with band energies, 2 runs (3 atoms, 36 k-points, cell with vacuum): 7 s (bands at 23 k-points) and 9 s (bands at 55 k-points) on 4 vCPUs (AMD EPYC).", "HSE06 single point with band energies, 2 runs: 12 s (3 atoms, 36 k-points, bands at 5 k-points, cell with vacuum) and 15 s (6 atoms, 50 k-points, bands at 3 k-points) on 16 vCPUs (AMD EPYC).", "Together these used 12 vCPU-minutes."]}}